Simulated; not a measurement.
{"formula": "NbFeAs", "space_group": "F-43m", "property": "band gap under pressure", "method": {"name": "r²SCAN, from cells of slightly less and more volume with the shape and atoms relaxed, at 0 K", "program": "dft", "known_error": "In our tests of r²SCAN on nine mostly stiff crystals without moments, the gap's dE/d ln V was on average 1.0 eV from the measured one and its dE/dP 7 meV per GPa, though a soft crystal's error per GPa can be many times that."}, "notes": ["The remaining notes are on the crystal's structure and ground state.", "r²SCAN puts the magnetic metals Cr, Fe and Co too low in energy beside many of their compounds, so one that has been made can seem unstable, most of all where that element is among its competing phases."], "caution": "Some of these results are doubtful; see the notes after them.", "structure": {"cell": {"a": 5.663}, "sites": [["Nb", "4a", 0, 0, 0], ["Fe", "4c", 0.25, 0.25, 0.25], ["As", "4b", 0.5, 0.5, 0.5]], "relaxed_in": "r²SCAN", "starting_structure": "a calculated one from the Alexandria database"}, "values": {"gap_slope_with_pressure_meV_per_GPa": -1.5, "gap_slope_with_log_volume_eV": 0.31, "least_direct_gap_slope_with_log_volume_eV": -1.63, "hydrostatic_bulk_modulus_GPa": 202}, "ground_state": {"method": "r²SCAN", "program": "dft", "energy_above_hull_meV_per_atom": 79, "band_gap_eV": 0.81, "magnetic_order": "none"}, "notes_on_the_results": {"notes": ["With 2% less and more volume (steps of 0.02 in ln V), and the shape and atoms relaxed, the pressure changes by +4.22 and −3.86 GPa, which is a bulk modulus of 202 GPa.", "The r²SCAN gap changes by −7 meV when squeezed and by +6 meV when stretched, so dE/d ln V is 0.31 eV and dE/dP is −1.5 meV per GPa.", "The least direct gap changes by +33 meV when squeezed and by −32 meV when stretched, so its dE/d ln V is −1.63 eV and its dE/dP is 8.0 meV per GPa.", "A slope of under 1 eV in the volume is within the method's error, so even its sign is unsure.", "The remaining notes are on the crystal's structure and ground state.", "At its size, the gap in r²SCAN is typically 20 to 40% too narrow, by our tests, and can be under half the real one."]}, "run_times": {"this_property": ["r²SCAN relaxation in a fixed cell, 3 runs (3 atoms, 9×9×9 k-mesh, 1 step): 8 to 9 s each on 4 vCPUs (Intel Xeon), summing to 26 s.", "r²SCAN single point with band energies, 3 runs (3 atoms, 8×8×8 k-mesh, bands at 34 k-points): 5 s each on 4 vCPUs (Intel Xeon), summing to 15 s.", "Together these used 2.7 vCPU-minutes."]}}